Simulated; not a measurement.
{"formula": "Ag2FeAlO4", "space_group": "P-3m1", "property": "band gap", "method": {"name": "HSE06, without phonons or spin–orbit coupling", "program": "dft", "known_error": "In our tests on 44 magnetic insulators of 3d metals, HSE06 missed the measured gap, mostly an edge of absorption, by 0.7 eV on average, and was usually too wide."}, "notes": ["Whether the gap is direct is judged in the zone of the magnetic cell, which is 4 times as large as the crystal's primitive cell and folds its bands.", "The remaining notes are on the crystal's structure and ground state.", "r²SCAN+U can choose the wrong magnetic order, or give one to a crystal that really has none."], "structure": {"cell": {"a": 2.955, "c": 12.394}, "sites": [["Ag", "2d", "1/3", "2/3", 0.2543], ["Fe", "1a", 0, 0, 0], ["Al", "1b", 0, 0, 0.5], ["O", "2d", "1/3", "2/3", 0.0857], ["O", "2d", "1/3", "2/3", 0.4245]], "relaxed_in": "r²SCAN+U (U = 2.5 eV on Fe)", "starting_structure": "a calculated one from the Open Quantum Materials Database"}, "values": {"band_gap_eV": 2.48, "gap_type": "indirect", "least_direct_gap_eV": 2.6, "sizes_of_the_largest_moments_within_atomic_spheres_μB": {"Fe": 4.02, "O": 0.28}}, "ground_state": {"method": "r²SCAN+U", "program": "dft", "energy_above_hull_meV_per_atom": 18, "band_gap_eV": 1.6, "magnetic_order": "antiferromagnetic"}, "run_times": {"this_property": ["HSE06 single point with band energies (32 atoms, 24 k-points, bands at 8 k-points, spin-polarised): 2.4 min on 16 vCPUs (AMD EPYC)."]}}